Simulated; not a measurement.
{"formula": "Nd3Pt2", "space_group": "R-3", "property": "electron–phonon coupling and superconductivity", "method": {"name": "Harmonic phonons and their coupling to the electrons by linear response in r²SCAN, without spin–orbit coupling, and then the isotropic Eliashberg equations, with an assumed μ* of 0.13, the conventional value (arXiv:cond-mat/9604124), which we take at the phonons' root mean square energy", "program": "our DFT code", "known_error": "In our tests on 39 superconductors it gave 0.3 to 5.5 times the measured transition temperature, and typically 1.3 times, on 20 its λ was typically 1.5 times the value inferred from experiment, and a few metals that hardly superconduct, or don't, got transitions of up to 12 K, but no crystal in those tests has 4f moments."}, "notes": ["The mesh of phonons stands for a supercell 12 Å wide. The electrons' smearing of 0.4 eV, with which the phonons were calculated, can hide a weak charge-density wave. For the sums over the Fermi surface, the phonons and their coupling were interpolated onto a much denser mesh.", "Our own script gets the gap at 0 K, which is Δ and not 2Δ, from the isotropic transition by Mitrović's fit, the coherence length from that gap, and the penetration depth from λ and the plasma energy, as means over directions for a crystal without defects.", "The remaining notes are on the crystal's structure and ground state.", "Nd is calculated as trivalent, with its 4f electrons held in the core, so their moment and levels are left out. Its PAW file is pslibrary's, regenerated with an added f projector that was set by agreement with VASP.", "The ground state's values with spin–orbit coupling are our DFT code's without it, plus the changes that VASP finds in r²SCAN, since our DFT code can't add it with our PAW files that hold 4f electrons in the core."], "caution": "Some of these results are doubtful; see the notes after them.", "values": {"electron_phonon_coupling_lambda": 0.8, "lambda_by_the_element_that_moves": {"Nd": 0.44, "Pt": 0.36}, "three_lowest_branches_share_of_lambda_percent": 23, "most_strongly_coupled_share_of_the_zone_that_gives_half_of_lambda_percent": 46, "superconducting_temperature_without_4f_moments_K": 2.9, "superconducting_temperature_at_other_mu_star_without_4f_moments_K": {"0.10": 3.7, "0.16": 2.1}, "superconducting_temperature_anisotropic_without_4f_moments_K": 2.9, "superconducting_temperature_by_mcmillans_formula_without_4f_moments_K": 3.1, "superconducting_temperature_by_allen_and_dynes_formula_without_4f_moments_K": 3.2, "superconducting_gap_without_4f_moments_meV": 0.45, "gap_spread_without_4f_moments_percent": 22, "london_penetration_depth_without_4f_moments_nm": 120, "coherence_length_without_4f_moments_nm": 57, "sommerfeld_coefficient_with_phonon_enhancement_mJ_per_K2_per_mol_of_formula_units": 20, "states_of_both_spins_at_fermi_level_per_eV_per_atom": 0.93, "plasma_energy_eV": 2.1, "root_mean_square_fermi_speed_1e6_m_per_s": 0.22, "coupling_weighted_logarithmic_mean_phonon_energy_meV": 6.9, "coupling_weighted_root_mean_square_phonon_energy_meV": 8.8, "lambda_times_mean_square_phonon_energy_meV2": 62, "phonon_energy_below_which_half_of_lambda_lies_meV": 7.3, "highest_phonon_energy_meV": 17}, "structure": {"cell": {"a": 8.978, "c": 17.086}, "sites": [["Nd", "3a", 0, 0, 0], ["Nd", "6c", 0, 0, 0.1992], ["Nd", "18f", 0.012, 0.2584, 0.5919], ["Pt", "18f", 0.0178, 0.6134, 0.5706]], "relaxed_in": "r²SCAN", "starting_structure": "a calculated one from the Materials Project"}, "ground_state": {"method": "r²SCAN", "program": "our DFT code", "energy_above_hull_meV_per_atom": 10, "magnetic_order_without_4f_moments": "none"}, "notes_on_the_results": {"notes": ["The anisotropic transition temperature is from equations that let the gap vary over the Fermi surface, and follow the density of states away from the Fermi level. At a quarter of that temperature, the middle 90% of the states at the Fermi level have gaps of 0.42 to 0.52 meV, a spread of 22% of their mean.", "With an eighth of the points on the mesh for the Fermi surface, λ comes out within 1%, and the transition within 0.1 K. The full mesh's density of states is within 3% of the converged one. The phonons' own mesh wasn't refined. At q = (0, 0, 1.5) and q = (0.5, 0, 0.5) in the reciprocal axes of the cell that is given, where a distortion would double the primitive cell, the phonons are merely interpolated, so an instability there could be missed.", "Spin fluctuations are left out, and if they are strong here they would lower the transition, or remove it. The 4f moments of Nd, which would break the pairs and could remove any transition, are left out. Spin–orbit coupling is left out, which may matter with Pt."]}, "run_times": {"this_property": ["Our DFT code, r²SCAN single point (15 atoms, 3×3×3 k-mesh): 13 s on 4 vCPUs (Intel Xeon).", "Our DFT code, r²SCAN single point (15 atoms, 324 k-points): 23 s on 16 vCPUs (Intel Xeon).", "Our DFT code, r²SCAN relaxation (15 atoms, 5×5×5 k-mesh, 2 steps): 12 s on 16 vCPUs (Intel Xeon).", "Our DFT code, r²SCAN DFPT electron–phonon coupling with its ground state, Boltzmann resistivity and Eliashberg equations (15 atoms, 108 k-points, 4-point q-mesh, 2,048-point fine k- and q-mesh): 94 min on 60 vCPUs (Intel Xeon).", "Together these used 94 vCPU-hours."]}}